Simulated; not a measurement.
{"material": "amorphous Zr₀.₉Hf₀.₁O₂ on monolayer MoTe₂", "family": "amorphous insulators on monolayer channels", "design": {"channel": "MoTe2", "host": "Zr", "guest": "Hf", "share": 0.1, "nitrogen": 0}, "what": "one periodic stack of amorphous Zr₀.₉Hf₀.₁O₂ and monolayer MoTe₂, with two interfaces", "formula": "Hf5Mo12Zr41H8O96Te24", "method": "A stack is periodic, with one perfect trigonal prismatic sheet of 12 formula units between the two faces of a film of the insulator. The film was melted and quenched alone by the learned potential PET-MAD, with every mass set to 25 u, and four hydrogens on each face, which extra anions balance (two H₂O in an oxide). Restraints kept it within 21 Å, the anions apart, and each hydrogen on an anion near its face. That potential, with D3's dispersion, laid the sheet on the film and set the stack's height. Then r²SCAN+rVV10 relaxed its atoms for up to about eight steps at Γ, and r²SCAN at one other k-point lined up the sheet and the film's middle by the potentials at their atoms. The insulator's edges are medians over 6 cells of the glass alone, which PET-MAD quenched and r²SCAN relaxed. They are from PBE0 with 1/ε∞ of exact exchange, in one snapshot of PET-MAD's zero-point and 300 K vibrations. The sheet is cut from the 2H crystal, as r²SCAN+rVV10 relaxes that. Its edges are the free sheet's in HSE06, each moved as spin–orbit coupling moves r²SCAN's. The code is our DFT code, but for the crystal, the spin–orbit shifts and the glass's ε∞, which are VASP's.", "check_against_measurements": {"summary": "This method failed its check, against 20 barriers for holes by photoemission on MoS₂ and WS₂ of one or more layers. A change of insulator was 1.31 eV off (root mean square), where 0.5 was allowed and predicting no change gives 1.28. The values were 1.0 eV off, and the worst, one each of TiO₂ and ZnO, 2.5 eV. Three changes of channel on silica were 0.95 eV off, against 0.57. Six conduction edges by internal photoemission were from 0.4 eV too low to 1.4 eV too high. These figures are from before hydrogen was tethered to the anions in the melt. The channel's gap, which the barrier for electrons subtracts, is unchecked, as are the density, the permittivity and the bonds.", "properties": {}}, "caveats": ["The barriers rest on the dipoles of the film's faces, which the potential and the assumed amount of hydrogen set, and the standard errors leave that out. The potential feels no long-range field, and nothing keeps a film unpolarised. So a stack's barriers are for the film's middle, between faces whose own can differ by 2 eV. An insulator that is grown on a sheet may meet it quite differently, and its screening of the sheet's gap isn't included.", "A stack has a gap if r²SCAN gives it over 0.3 eV at its one k-point. The others are averaged in, and the mean is unsound if they are the majority.", "By our own rule, a cell is partly crystallised if its cations' strongest Bragg peak is over half a perfect crystal's. Glassy ones have 0.15 to 0.4 of it, and some lie between.", "The hybrid's gaps of these glasses can miss those of real films by about 2 eV either way. Silica's is 9.9 eV against a measured 8.9 (Afanas'ev and Stesmans, 2000).", "The quick quench leaves defects in some films, such as molecules of water, or silicon with under four anions."], "this_stack": {"electron_barrier_ev": 1.01, "hole_barrier_ev": 3.191, "r2scan_gap_at_one_k_point_ev": 1.516}, "mean_of_all_stacks": {"electron_barrier_ev": 1.371, "hole_barrier_ev": 2.832, "percent_with_a_gap": 100.0}, "partly_crystallised": false, "strongest_bragg_peak_of_the_cations": 0.329, "closest_pair_across_without_hydrogen": {"atoms": "Te–O", "angstrom": 2.96}, "hydrogens_on_no_anion": 0, "oxygens_with_two_or_more_hydrogens": 0, "quench_ps": 14.1, "structure_from_learned_potential": {"lattice_angstrom": [[12.271, 0.0, 0.0], [-6.135, 10.627, 0.0], [0.0, 0.0, 24.489]], "sites_fractional": [["Mo", 0.1754, 0.6287, 0.0613], ["Te", 0.8402, 0.2956, 0.9892], ["Te", 0.8406, 0.2953, 0.1365], ["Mo", 0.3392, 0.9619, 0.0631], ["Te", 0.0067, 0.6297, 0.9896], ["Te", 0.0103, 0.6261, 0.1352], ["Mo", 0.1737, 0.1289, 0.0638], ["Te", 0.8379, 0.7924, 0.9931], ["Te", 0.8398, 0.7956, 0.1378], ["Mo", 0.341, 0.4627, 0.0622], ["Te", 0.0069, 0.1289, 0.9909], ["Te", 0.0076, 0.131, 0.1369], ["Mo", 0.5074, 0.7966, 0.0627], ["Te", 0.1739, 0.4611, 0.9884], ["Te", 0.1755, 0.4628, 0.1348], ["Mo", 0.5069, 0.2958, 0.0629], ["Te", 0.1712, 0.9611, 0.9904], ["Te", 0.174, 0.9625, 0.1376], ["Mo", 0.672, 0.6274, 0.0649], ["Te", 0.3396, 0.2943, 0.9897], ["Te", 0.3409, 0.2973, 0.1364], ["Mo", 0.84, 0.9625, 0.0644], ["Te", 0.5089, 0.6298, 0.9896], ["Te", 0.5053, 0.6298, 0.1364], ["Mo", 0.674, 0.1293, 0.063], ["Te", 0.3417, 0.7975, 0.989], ["Te", 0.3396, 0.7943, 0.1359], ["Mo", 0.8405, 0.4615, 0.0629], ["Te", 0.5062, 0.1284, 0.9898], ["Te", 0.5069, 0.1295, 0.1358], ["Mo", 0.007, 0.7947, 0.0647], ["Te", 0.6736, 0.4632, 0.9902], ["Te", 0.6738, 0.4606, 0.137], ["Mo", 0.0071, 0.2966, 0.0627], ["Te", 0.6755, 0.9628, 0.99], ["Te", 0.6724, 0.9625, 0.1367], ["Zr", 0.743, 0.0629, 0.3488], ["O", 0.958, 0.7162, 0.2405], ["O", 0.9247, 0.7949, 0.442], ["Zr", 0.3425, 0.6075, 0.6788], ["Zr", 0.9894, 0.3403, 0.3571], ["O", 0.1721, 0.2295, 0.5745], ["O", 0.5664, 0.3373, 0.7388], ["O", 0.0762, 0.1754, 0.7011], ["O", 0.3033, 0.3846, 0.4726], ["Zr", 0.9923, 0.8104, 0.7706], ["O", 0.5592, 0.832, 0.5689], ["O", 0.3581, 0.2108, 0.5341], ["O", 0.8949, 0.5738, 0.3228], ["Zr", 0.5875, 0.7609, 0.3349], ["O", 0.1787, 0.7225, 0.5795], ["Zr", 0.9408, 0.813, 0.6348], ["Zr", 0.7212, 0.6841, 0.4568], ["O", 0.1908, 0.9184, 0.7861], ["O", 0.8879, 0.193, 0.3098], ["Zr", 0.0576, 0.519, 0.588], ["Zr", 0.6577, 0.2156, 0.4191], ["Zr", 0.543, 0.4622, 0.355], ["O", 0.8812, 0.3514, 0.576], ["O", 0.6794, 0.7198, 0.2829], ["Zr", 0.2887, 0.8254, 0.7612], ["O", 0.374, 0.7834, 0.63], ["O", 0.4534, 0.5616, 0.3451], ["O", 0.4923, 0.1522, 0.4667], ["O", 0.1707, 0.9266, 0.491], ["O", 0.458, 0.8221, 0.7306], ["O", 0.4279, 0.1244, 0.7909], ["Zr", 0.7297, 0.8585, 0.558], ["Zr", 0.4456, 0.3097, 0.4622], ["O", 0.0205, 0.1892, 0.8513], ["O", 0.9396, 0.849, 0.3357], ["O", 0.5794, 0.085, 0.3594], ["Zr", 0.8247, 0.2514, 0.7393], ["O", 0.3791, 0.3188, 0.3779], ["O", 0.8768, 0.2039, 0.6701], ["O", 0.6442, 0.111, 0.7608], ["O", 0.1908, 0.7715, 0.3164], ["Zr", 0.0586, 0.6363, 0.2748], ["O", 0.0614, 0.089, 0.3645], ["Zr", 0.8824, 0.0319, 0.6898], ["O", 0.8114, 0.3553, 0.4704], ["O", 0.5656, 0.5923, 0.776], ["O", 0.7699, 0.9207, 0.3702], ["O", 0.6037, 0.9264, 0.3023], ["Zr", 0.1768, 0.2402, 0.403], ["O", 0.5773, 0.0543, 0.6444], ["O", 0.3331, 0.8953, 0.3891], ["Zr", 0.2584, 0.4184, 0.5518], ["O", 0.7129, 0.2782, 0.6805], ["O", 0.537, 0.5058, 0.4416], ["O", 0.9542, 0.7956, 0.5563], ["O", 0.9452, 0.935, 0.8972], ["Zr", 0.1902, 0.6934, 0.3948], ["O", 0.0305, 0.3729, 0.762], ["Zr", 0.561, 0.8791, 0.6563], ["O", 0.1662, 0.5691, 0.2457], ["O", 0.3765, 0.9673, 0.5599], ["O", 0.8088, 0.802, 0.7993], ["O", 0.1688, 0.3615, 0.3397], ["Zr", 0.4779, 0.1632, 0.5674], ["O", 0.617, 0.3599, 0.4041], ["O", 0.7788, 0.1445, 0.4256], ["Zr", 0.8926, 0.0056, 0.8374], ["O", 0.0859, 0.4034, 0.5296], ["O", 0.4157, 0.4618, 0.5928], ["O", 0.9936, 0.5257, 0.6625], ["O", 0.6434, 0.667, 0.5331], ["O", 0.8848, 0.118, 0.7648], ["Zr", 0.2473, 0.8799, 0.6273], ["O", 0.2909, 0.1513, 0.7044], ["O", 0.8227, 0.1186, 0.5401], ["O", 0.5829, 0.3946, 0.5346], ["O", 0.7908, 0.5654, 0.4783], ["O", 0.3565, 0.6112, 0.5149], ["Hf", 0.0379, 0.5375, 0.7389], ["O", 0.6919, 0.898, 0.7249], ["Zr", 0.7335, 0.4584, 0.6971], ["O", 0.3513, 0.9562, 0.6982], ["O", 0.0786, 0.6947, 0.7756], ["O", 0.5311, 0.6927, 0.669], ["O", 0.2188, 0.752, 0.4763], ["O", 0.2791, 0.5941, 0.4], ["Zr", 0.9306, 0.952, 0.413], ["Zr", 0.9147, 0.2682, 0.4945], ["Zr", 0.4108, 0.5782, 0.4407], ["O", 0.4617, 0.8904, 0.4821], ["Zr", 0.4569, 0.4269, 0.7458], ["Zr", 0.0928, 0.2509, 0.7796], ["O", 0.4, 0.735, 0.3154], ["O", 0.011, 0.6272, 0.4238], ["O", 0.5799, 0.7273, 0.4201], ["Zr", 0.6934, 0.7153, 0.7184], ["Zr", 0.7547, 0.1678, 0.6067], ["O", 0.9859, 0.0001, 0.6248], ["O", 0.8937, 0.8737, 0.7103], ["Zr", 0.4281, 0.914, 0.318], ["O", 0.9597, 0.5716, 0.539], ["O", 0.4782, 0.2201, 0.6403], ["O", 0.8354, 0.6499, 0.7196], ["O", 0.2812, 0.287, 0.7941], ["O", 0.6587, 0.2283, 0.5551], ["O", 0.2026, 0.0155, 0.5992], ["Zr", 0.5158, 0.1535, 0.7068], ["O", 0.3262, 0.4503, 0.7096], ["O", 0.0539, 0.0238, 0.7888], ["Zr", 0.8291, 0.5078, 0.3995], ["O", 0.8479, 0.4275, 0.757], ["Zr", 0.269, 0.5397, 0.3035], ["O", 0.0398, 0.09, 0.4709], ["Hf", 0.1728, 0.084, 0.5162], ["O", 0.7325, 0.6126, 0.3759], ["Hf", 0.7704, 0.4286, 0.5396], ["Hf", 0.3703, 0.7732, 0.5427], ["O", 0.819, 0.3483, 0.3679], ["Zr", 0.8243, 0.6844, 0.2938], ["O", 0.3423, 0.4902, 0.2421], ["O", 0.6396, 0.4758, 0.2822], ["Zr", 0.3503, 0.957, 0.4658], ["Zr", 0.2488, 0.1039, 0.7799], ["O", 0.4192, 0.9009, 0.8192], ["O", 0.2318, 0.6368, 0.732], ["O", 0.2664, 0.1531, 0.4445], ["O", 0.7465, 0.7426, 0.6263], ["Zr", 0.0247, 0.7358, 0.4949], ["O", 0.0334, 0.2924, 0.4283], ["O", 0.0822, 0.5287, 0.3414], ["O", 0.223, 0.5195, 0.6152], ["O", 0.0871, 0.8186, 0.6753], ["O", 0.9577, 0.7504, 0.8495], ["O", 0.3931, 0.9844, 0.2536], ["O", 0.7475, 0.4965, 0.6143], ["Hf", 0.589, 0.9378, 0.7883], ["O", 0.5976, 0.5217, 0.6814], ["Zr", 0.1707, 0.1397, 0.6428], ["O", 0.7515, 0.9814, 0.6263], ["O", 0.7892, 0.8765, 0.482], ["O", 0.7078, 0.9506, 0.8449], ["Zr", 0.5983, 0.5365, 0.5943], ["H", 0.3143, 0.9705, 0.2391], ["H", 0.6528, 0.4117, 0.2661], ["H", 0.4128, 0.4773, 0.2465], ["H", 0.0064, 0.9153, 0.3148], ["H", 0.7736, 0.7452, 0.83], ["H", 0.9578, 0.8643, 0.8868], ["H", 0.4348, 0.0602, 0.8119], ["H", 0.0118, 0.7183, 0.8601]]}, "structure_after_r2scan": {"lattice_angstrom": [[12.271, 0.0, 0.0], [-6.135, 10.627, 0.0], [0.0, 0.0, 24.489]], "sites_fractional": [["Mo", 0.1886, 0.5981, 0.065], ["Te", 0.8517, 0.2662, 0.9905], ["Te", 0.8505, 0.2646, 0.139], ["Mo", 0.3488, 0.9297, 0.0648], ["Te", 0.018, 0.5993, 0.9933], ["Te", 0.0189, 0.5972, 0.1367], ["Mo", 0.1864, 0.0988, 0.0656], ["Te", 0.849, 0.7627, 0.993], ["Te", 0.8471, 0.7653, 0.1387], ["Mo", 0.3474, 0.4292, 0.0643], ["Te", 0.0188, 0.1015, 0.9937], ["Te", 0.0175, 0.1002, 0.138], ["Mo", 0.5194, 0.7696, 0.0643], ["Te", 0.1841, 0.4321, 0.9901], ["Te", 0.185, 0.4316, 0.1392], ["Mo", 0.5174, 0.2668, 0.0642], ["Te", 0.1821, 0.9311, 0.9917], ["Te", 0.1844, 0.932, 0.1393], ["Mo", 0.6846, 0.596, 0.0652], ["Te", 0.3496, 0.2638, 0.9908], ["Te", 0.3517, 0.2664, 0.1388], ["Mo", 0.8485, 0.931, 0.065], ["Te", 0.5176, 0.5987, 0.9921], ["Te", 0.5173, 0.5991, 0.1361], ["Mo", 0.6873, 0.0986, 0.0641], ["Te", 0.3516, 0.7658, 0.9907], ["Te", 0.3527, 0.7661, 0.1389], ["Mo", 0.8477, 0.4285, 0.065], ["Te", 0.5172, 0.0977, 0.9916], ["Te", 0.5193, 0.0991, 0.1364], ["Mo", 0.0164, 0.767, 0.0664], ["Te", 0.6843, 0.4314, 0.9906], ["Te", 0.6829, 0.4298, 0.1387], ["Mo", 0.0184, 0.2701, 0.0651], ["Te", 0.6866, 0.9328, 0.9902], ["Te", 0.6845, 0.9332, 0.1391], ["Zr", 0.7423, 0.0729, 0.3491], ["O", 0.9646, 0.724, 0.242], ["O", 0.923, 0.8007, 0.4398], ["Zr", 0.3442, 0.6203, 0.678], ["Zr", 0.9917, 0.3491, 0.3556], ["O", 0.1708, 0.2409, 0.573], ["O", 0.5586, 0.342, 0.7383], ["O", 0.0713, 0.1866, 0.7021], ["O", 0.303, 0.3927, 0.4722], ["Zr", 0.9775, 0.8001, 0.7688], ["O", 0.5594, 0.8428, 0.5671], ["O", 0.3523, 0.214, 0.5357], ["O", 0.8985, 0.5821, 0.3235], ["Zr", 0.5919, 0.772, 0.3356], ["O", 0.1773, 0.7289, 0.5775], ["Zr", 0.9594, 0.8473, 0.6294], ["Zr", 0.7221, 0.6919, 0.4571], ["O", 0.1733, 0.9229, 0.7782], ["O", 0.8886, 0.1996, 0.31], ["Zr", 0.0565, 0.5257, 0.5878], ["Zr", 0.6555, 0.2221, 0.42], ["Zr", 0.5438, 0.4674, 0.3544], ["O", 0.8809, 0.3565, 0.5754], ["O", 0.6847, 0.7323, 0.2845], ["Zr", 0.2772, 0.8275, 0.7595], ["O", 0.3719, 0.7928, 0.6275], ["O", 0.4594, 0.573, 0.3491], ["O", 0.4902, 0.1617, 0.4672], ["O", 0.1635, 0.9338, 0.491], ["O", 0.4499, 0.8191, 0.7277], ["O", 0.4189, 0.1251, 0.7902], ["Zr", 0.7313, 0.8698, 0.5574], ["Zr", 0.4441, 0.3167, 0.4628], ["O", 0.0021, 0.2007, 0.8558], ["O", 0.9415, 0.8591, 0.335], ["O", 0.5779, 0.0936, 0.3606], ["Zr", 0.8168, 0.2535, 0.7412], ["O", 0.3794, 0.3269, 0.3793], ["O", 0.8688, 0.2073, 0.6719], ["O", 0.6329, 0.108, 0.759], ["O", 0.1962, 0.7761, 0.3152], ["Zr", 0.0614, 0.6402, 0.2738], ["O", 0.0629, 0.0988, 0.3645], ["Zr", 0.8778, 0.0391, 0.6913], ["O", 0.8127, 0.364, 0.4704], ["O", 0.5602, 0.6059, 0.7724], ["O", 0.7718, 0.9317, 0.3705], ["O", 0.604, 0.9359, 0.3034], ["Zr", 0.1773, 0.2498, 0.403], ["O", 0.5717, 0.0611, 0.6413], ["O", 0.3334, 0.9009, 0.3895], ["Zr", 0.2585, 0.4302, 0.5505], ["O", 0.7051, 0.2807, 0.6814], ["O", 0.539, 0.5131, 0.4427], ["O", 0.9428, 0.8016, 0.5523], ["O", 0.9228, 0.9257, 0.895], ["Zr", 0.1902, 0.6996, 0.3944], ["O", 0.0214, 0.3734, 0.7628], ["Zr", 0.5588, 0.8876, 0.6543], ["O", 0.17, 0.5701, 0.2468], ["O", 0.3644, 0.9801, 0.5594], ["O", 0.8062, 0.8142, 0.796], ["O", 0.1714, 0.3702, 0.3406], ["Zr", 0.4802, 0.1745, 0.5665], ["O", 0.617, 0.3669, 0.404], ["O", 0.7754, 0.1498, 0.4274], ["Zr", 0.8822, 0.0164, 0.8414], ["O", 0.0856, 0.4132, 0.5284], ["O", 0.4167, 0.4687, 0.5901], ["O", 0.9891, 0.523, 0.6625], ["O", 0.6462, 0.677, 0.5338], ["O", 0.8767, 0.1209, 0.7664], ["Zr", 0.2444, 0.8843, 0.6257], ["O", 0.2815, 0.1559, 0.7045], ["O", 0.8222, 0.1241, 0.5404], ["O", 0.58, 0.3966, 0.5343], ["O", 0.7916, 0.5726, 0.4785], ["O", 0.3579, 0.6215, 0.513], ["Hf", 0.0324, 0.5369, 0.739], ["O", 0.6878, 0.902, 0.7238], ["Zr", 0.7277, 0.4614, 0.6973], ["O", 0.3463, 0.9604, 0.6973], ["O", 0.0722, 0.6945, 0.7764], ["O", 0.532, 0.7016, 0.6636], ["O", 0.2202, 0.763, 0.476], ["O", 0.2813, 0.6038, 0.3998], ["Zr", 0.9313, 0.96, 0.4116], ["Zr", 0.9135, 0.2736, 0.4941], ["Zr", 0.4141, 0.5854, 0.4389], ["O", 0.4618, 0.909, 0.4838], ["Zr", 0.4525, 0.4363, 0.7455], ["Zr", 0.0869, 0.2534, 0.785], ["O", 0.4035, 0.7418, 0.3147], ["O", 0.0111, 0.6328, 0.4247], ["O", 0.5829, 0.7373, 0.4218], ["Zr", 0.6939, 0.7235, 0.7155], ["Zr", 0.753, 0.174, 0.6064], ["O", 0.9777, 0.024, 0.6228], ["O", 0.9062, 0.8861, 0.709], ["Zr", 0.4262, 0.9206, 0.3174], ["O", 0.9576, 0.5797, 0.5405], ["O", 0.4701, 0.2228, 0.64], ["O", 0.8244, 0.6477, 0.7252], ["O", 0.2807, 0.2998, 0.7929], ["O", 0.66, 0.2352, 0.5537], ["O", 0.1699, 0.0073, 0.6024], ["Zr", 0.5084, 0.1574, 0.7067], ["O", 0.3284, 0.46, 0.7047], ["O", 0.0574, 0.0601, 0.7943], ["Zr", 0.8294, 0.5134, 0.3992], ["O", 0.8415, 0.431, 0.7565], ["Zr", 0.2765, 0.5465, 0.3028], ["O", 0.038, 0.1004, 0.4705], ["Hf", 0.1677, 0.0919, 0.5164], ["O", 0.7319, 0.6178, 0.3758], ["Hf", 0.7702, 0.4357, 0.5395], ["Hf", 0.3696, 0.7817, 0.5404], ["O", 0.8192, 0.3535, 0.3684], ["Zr", 0.828, 0.6917, 0.293], ["O", 0.3584, 0.4936, 0.2481], ["O", 0.6433, 0.4888, 0.2825], ["Zr", 0.3438, 0.9666, 0.4649], ["Zr", 0.2419, 0.1115, 0.7806], ["O", 0.4075, 0.9001, 0.8166], ["O", 0.2252, 0.6411, 0.7303], ["O", 0.2643, 0.1592, 0.4451], ["O", 0.7571, 0.7593, 0.6271], ["Zr", 0.0203, 0.7415, 0.4943], ["O", 0.0318, 0.3005, 0.4276], ["O", 0.0822, 0.5367, 0.3421], ["O", 0.225, 0.5309, 0.614], ["O", 0.0802, 0.8099, 0.6707], ["O", 0.9408, 0.7441, 0.8478], ["O", 0.3904, 0.9992, 0.2571], ["O", 0.742, 0.4983, 0.6143], ["Hf", 0.5782, 0.9355, 0.7871], ["O", 0.5961, 0.5295, 0.6802], ["Zr", 0.1657, 0.1562, 0.6436], ["O", 0.747, 0.9897, 0.6266], ["O", 0.7914, 0.8847, 0.4815], ["O", 0.6954, 0.9542, 0.8444], ["Zr", 0.5984, 0.5458, 0.5944], ["H", 0.3142, 0.9836, 0.2389], ["H", 0.638, 0.4339, 0.253], ["H", 0.4447, 0.52, 0.2395], ["H", 0.008, 0.925, 0.3136], ["H", 0.7663, 0.7578, 0.8265], ["H", 0.9357, 0.8547, 0.8861], ["H", 0.4284, 0.0639, 0.8121], ["H", 0.9883, 0.7071, 0.8617]]}, "definitions": "The barrier for holes is the channel's valence edge less the insulator's, and that for electrons is the insulator's conduction edge less the channel's. By our own rule, the glass's valence edge passes over one filled level for every 20 anions, which in oxides usually puts it 0.2 to 0.7 eV under the highest, and with nitrogen can put it further. Its conduction edge passes over up to as many empty levels that are spread over fewer than ten atoms.", "run_times": ["r²SCAN and HSE06 on the channel in our DFT code, 2 runs (3 to 12 atoms): 17 to 235 s each on 16 vCPUs (AMD EPYC, Intel Xeon).", "melt, quench and vibrations of the glass with PET-MAD, 6 runs (99 atoms): 2,124 to 2,845 s each on 4 vCPUs (AMD EPYC).", "r²SCAN relaxation of the glass in our DFT code, 6 runs (99 atoms): 138 to 307 s each on 16 vCPUs (AMD EPYC).", "levels of the glass in our DFT code, once with HSE06 and twice with dielectric-dependent PBE0, 6 runs (99 atoms): 221 to 571 s each on 16 vCPUs (AMD EPYC, Intel Xeon).", "melt and quench of the film with PET-MAD, 16 runs (150 atoms): 2,402 to 4,695 s each on 4 vCPUs (AMD EPYC).", "relaxation of the sheet on the film with PET-MAD and D3, 16 runs (186 atoms): 472 to 1,298 s each on 4 vCPUs (AMD EPYC).", "r²SCAN+rVV10 relaxation of the stack in our DFT code, 16 runs (186 atoms): 109 to 322 s each on 16 vCPUs (AMD EPYC, Intel Xeon)."]}